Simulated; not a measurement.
{"material": "amorphous Al₇₂Ge₂₈ oxide", "family": "silicate glasses and oxynitrides", "design": {"base": "Al", "second": "Ge", "second_percent": 28, "third": null, "third_percent": 0, "fourth": null, "fourth_percent": 0, "nitrogen": 0}, "nominal_atomic_percent": {"Al": 27.27, "Ge": 10.61, "O": 62.12}, "method": "One cell of this glass, which learned potentials quenched from the melt and DFT then relaxed. One cell's values scatter about the glass's. Springs kept the hot anions from pairing. So fast a quench leaves more disorder than a real glass has, and the composition may really crystallise or unmix. VASP then calculated the cells in r²SCAN+rVV10 at one k-point, without spin. A cell counts as relaxed if no force is over 0.15 eV/Å. A learned potential proposes how the ions follow a strain or a field, and directions in which it slides are pinned. That can leave one cell's modulus a fifth too high. The moduli are Voigt's averages, an upper bound. Neighbours are counted within 1.32 times the cation's usual distance to its three nearest anions, and their means are over the cations. The mean bond length averages each kind of bond's median. The formation energy is from the elements' crystals and molecules, whose runs had their own cutoff and k-meshes, with no correction. The electrons' responses are plain r²SCAN's. The spectrum is of independent electrons on a finer mesh, with the empty bands raised by HSE06's shift. Tauc's line is fitted where α is 30,000 to 200,000 per cm, and no gap is given where it ends well below the cells' lowest transitions. The index is at 633 nm, from ε∞ in a finite field, with that spectrum's dispersion.", "check_against_measurements": {"summary": "Against measurements on dense films and bulk glasses of oxides and oxynitrides, this method's mean error, and its root-mean-square error in a change, were: density 1% low and 5% (45 cases); Young's modulus 18% low and 21% (29 cases); index 1% high and 3% (34 cases); dielectric constant κ 3% low and 37% (76 cases); Tauc gap 13% low and 23% (31 cases, and 1 with no value). Over amorphous materials of all sorts, they were 1% high and 2% for 50 bond lengths, and 1% high and 13% for 53 coordination numbers. No formation energy or thermal conductivity was compared.", "properties": {"density": {"bar": "met", "least_change_taken_as_resolved": "12%"}, "Young's modulus": {"bar": "missed, with an error in a change of 21% (23% among films), against a bar of 11% and 64% for predicting no change", "least_change_taken_as_resolved": "26%"}, "refractive index": {"bar": "missed, with an error in a change of 4.1% among films, against a bar of 3.5% and 19% for predicting no change", "least_change_taken_as_resolved": "7%"}, "dielectric constant κ": {"bar": "missed, with an error in a change of 37% (45% among films), against a bar of 15% and 90% for predicting no change", "least_change_taken_as_resolved": "45%"}, "Tauc gap": {"bar": "missed, with an error in a change of 23%, against a bar of 9% and 39% for predicting no change", "least_change_taken_as_resolved": "26%"}, "mean bond length": {"bar": "missed, with an error in a change of 2.7% among films, against a bar of 2% and 22% for predicting no change", "least_change_taken_as_resolved": "4%"}, "mean coordination number": {"bar": "missed, with an error in a change of 13% (15% among films), against a bar of 10% and 69% for predicting no change", "least_change_taken_as_resolved": "17%"}}}, "atoms_in_the_cell": {"Al": 28, "Ge": 11, "O": 64}, "density_g_per_cm3": 3.669, "youngs_modulus_gpa": 122.333, "mean_coordination": 4.538, "mean_bond_length_angstrom": 1.808, "formation_energy_ev_per_atom": -2.73, "static_dielectric_constant": 9.179, "refractive_index": 1.718, "tauc_gap_ev": 4.77, "bulk_modulus_gpa": 91.659, "shear_modulus_gpa": 47.878, "electronic_dielectric_constant": 2.898, "hse06_gap_between_levels_at_gamma_ev": 4.53, "failures": [], "structure_from_the_learned_potential": {"cubic_cell_side_angstrom": 10.537, "positions_angstrom": {"Al": [[5.313, 9.364, 0.25], [9.752, 2.728, 6.205], [2.72, 9.443, 2.656], [4.265, 1.167, 6.963], [5.98, 1.704, 4.219], [6.165, 6.54, 4.467], [2.769, 9.384, 6.161], [3.967, 4.17, 8.377], [3.339, 3.237, 5.468], [7.13, 4.226, 5.585], [7.132, 7.442, 1.511], [6.719, 4.39, 10.203], [1.989, 5.754, 10.185], [4.464, 7.067, 1.353], [9.608, 5.784, 6.882], [6.127, 9.688, 8.126], [9.125, 5.992, 9.867], [9.089, 2.68, 0.222], [9.143, 0.328, 7.308], [8.791, 2.33, 3.518], [7.728, 8.195, 6.473], [8.346, 4.866, 1.828], [5.219, 4.288, 2.682], [6.384, 6.237, 7.773], [3.287, 8.181, 8.981], [0.633, 3.843, 8.574], [1.762, 2.637, 0.465], [5.102, 9.129, 4.855]], "Ge": [[4.46, 1.575, 1.545], [0.668, 8.384, 0.256], [7.785, 9.722, 3.658], [2.4, 4.531, 2.493], [8.366, 9.994, 0.339], [3.681, 6.4, 6.339], [0.028, 10.022, 4.836], [1.901, 1.576, 3.462], [6.914, 2.392, 8.107], [10.305, 4.981, 4.236], [1.505, 0.244, 8.787]], "O": [[0.239, 2.92, 10.051], [3.289, 6.929, 10.26], [6.116, 10.468, 3.984], [3.615, 2.828, 7.3], [2.252, 4.651, 8.834], [3.229, 0.687, 2.564], [4.627, 5.778, 7.712], [7.407, 2.73, 9.758], [3.546, 2.827, 0.864], [5.557, 2.446, 2.66], [10.387, 0.072, 8.44], [8.527, 6.582, 1.038], [2.964, 7.813, 7.212], [3.482, 3.611, 3.552], [1.824, 4.517, 0.828], [6.322, 3.678, 7.105], [8.762, 3.091, 1.99], [0.587, 2.893, 7.195], [8.653, 0.636, 3.276], [10.129, 3.138, 4.423], [7.672, 9.142, 1.905], [4.67, 9.903, 6.401], [8.802, 4.295, 6.245], [8.969, 7.327, 7.246], [10.09, 5.243, 8.494], [5.842, 7.619, 0.345], [6.536, 4.695, 1.452], [6.849, 8.35, 4.817], [8.752, 5.362, 3.499], [1.059, 9.173, 5.888], [7.364, 5.755, 9.141], [9.186, 8.958, 4.519], [4.637, 7.249, 5.136], [7.734, 9.885, 7.08], [8.492, 1.952, 7.448], [1.004, 0.026, 3.456], [4.578, 9.319, 9.164], [1.27, 2.621, 2.238], [1.09, 5.423, 3.17], [9.132, 0.937, 0.442], [2.084, 2.011, 5.088], [4.046, 8.787, 1.63], [7.433, 2.608, 4.669], [6.931, 6.04, 6.051], [0.476, 6.695, 10.307], [5.77, 1.028, 8.001], [3.924, 5.548, 2.12], [5.132, 4.08, 9.608], [9.859, 0.834, 5.75], [0.244, 5.875, 5.613], [4.699, 1.937, 5.345], [5.948, 4.759, 4.234], [8.805, 4.453, 0.121], [1.758, 9.04, 9.462], [6.997, 9.711, 9.827], [5.475, 0.457, 0.816], [1.389, 8.641, 1.777], [6.292, 7.979, 7.581], [5.992, 7.05, 2.771], [2.966, 4.976, 5.767], [2.132, 1.119, 10.11], [9.563, 8.805, 10.427], [2.673, 0.202, 7.44], [3.338, 9.276, 4.362]]}}, "structure_relaxed_by_dft": {"cubic_cell_side_angstrom": 10.528, "positions_angstrom": {"Al": [[5.316, 9.358, 0.245], [9.746, 2.712, 6.2], [2.727, 9.438, 2.657], [4.263, 1.166, 6.963], [5.976, 1.706, 4.222], [6.16, 6.542, 4.468], [2.767, 9.382, 6.151], [3.96, 4.158, 8.379], [3.331, 3.227, 5.472], [7.137, 4.23, 5.579], [7.124, 7.437, 1.507], [6.731, 4.383, 10.202], [1.979, 5.755, 10.165], [4.453, 7.058, 1.345], [9.605, 5.787, 6.884], [6.09, 9.676, 8.093], [9.12, 5.994, 9.86], [9.083, 2.681, 0.23], [9.114, 0.315, 7.29], [8.79, 2.323, 3.517], [7.702, 8.162, 6.482], [8.34, 4.868, 1.833], [5.214, 4.287, 2.687], [6.362, 6.21, 7.775], [3.272, 8.184, 8.975], [0.63, 3.829, 8.562], [1.765, 2.648, 0.457], [5.105, 9.128, 4.859]], "Ge": [[4.47, 1.581, 1.536], [0.662, 8.384, 0.257], [7.775, 9.707, 3.653], [2.394, 4.502, 2.484], [8.347, 9.998, 0.332], [3.659, 6.395, 6.332], [0.027, 10.007, 4.811], [1.908, 1.577, 3.462], [6.9, 2.403, 8.108], [10.296, 4.974, 4.239], [1.49, 0.262, 8.765]], "O": [[0.234, 2.923, 10.045], [3.278, 6.928, 10.25], [6.109, 10.465, 3.984], [3.609, 2.823, 7.302], [2.248, 4.639, 8.823], [3.238, 0.69, 2.556], [4.608, 5.761, 7.704], [7.412, 2.719, 9.761], [3.55, 2.845, 0.865], [5.564, 2.449, 2.662], [10.36, 0.066, 8.427], [8.524, 6.579, 1.046], [2.955, 7.814, 7.21], [3.489, 3.603, 3.561], [1.816, 4.52, 0.813], [6.324, 3.693, 7.096], [8.764, 3.096, 1.996], [0.59, 2.865, 7.195], [8.653, 0.632, 3.273], [10.129, 3.124, 4.421], [7.641, 9.142, 1.891], [4.692, 9.893, 6.419], [8.808, 4.291, 6.238], [8.979, 7.335, 7.249], [10.079, 5.226, 8.489], [5.836, 7.605, 0.338], [6.528, 4.69, 1.456], [6.842, 8.342, 4.82], [8.736, 5.357, 3.507], [1.06, 9.168, 5.875], [7.361, 5.744, 9.133], [9.187, 8.931, 4.481], [4.635, 7.245, 5.142], [7.702, 9.867, 7.054], [8.473, 1.944, 7.432], [1.01, 0.026, 3.431], [4.563, 9.317, 9.158], [1.286, 2.64, 2.238], [1.091, 5.411, 3.167], [9.139, 0.94, 0.453], [2.083, 1.996, 5.097], [4.051, 8.784, 1.623], [7.434, 2.609, 4.668], [6.942, 6.048, 6.051], [0.468, 6.692, 10.289], [5.757, 1.034, 8.008], [3.921, 5.542, 2.121], [5.154, 4.055, 9.582], [9.838, 0.825, 5.737], [0.255, 5.869, 5.619], [4.698, 1.935, 5.35], [5.947, 4.759, 4.242], [8.787, 4.453, 0.124], [1.75, 9.044, 9.451], [6.988, 9.7, 9.8], [5.49, 0.465, 0.803], [1.396, 8.626, 1.778], [6.272, 7.953, 7.588], [5.992, 7.041, 2.773], [2.957, 4.964, 5.75], [2.132, 1.14, 10.088], [9.544, 8.797, 10.429], [2.674, 0.206, 7.426], [3.347, 9.285, 4.366]]}}, "run_times": ["melt and quench on the learned potential PET-MAD-S 1.6 (with VASP's single points, to correct its pressure), 6 runs (100 to 103 atoms): 3,711 to 9,202 s each on 4 vCPUs (AMD EPYC, Intel Xeon).", "r²SCAN+rVV10 relaxation in VASP, 6 runs (100 to 103 atoms): 327 to 580 s each on 16 vCPUs (AMD EPYC, Intel Xeon).", "r²SCAN response to a field in VASP, 4 runs (103 atoms): 665 to 1,542 s each on 16 vCPUs (AMD EPYC, Intel Xeon).", "r²SCAN+rVV10 force constants in VASP, 4 runs (103 atoms): 856 to 1,238 s each on 16 vCPUs (AMD EPYC).", "r²SCAN+rVV10 elastic constants in VASP, 6 runs (100 to 103 atoms): 1,424 to 3,075 s each on 16 vCPUs (AMD EPYC).", "HSE06 levels in VASP, 4 runs (103 atoms): 160 to 234 s each on 16 vCPUs (AMD EPYC, Intel Xeon).", "r²SCAN optical spectrum in VASP, 4 runs (103 atoms): 450 to 948 s each on 16 vCPUs (AMD EPYC, Intel Xeon)."]}